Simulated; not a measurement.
{"formula": "Y5Ga2Sn2", "space_group": "Cmce", "property": "Bader charges", "method": {"name": "r²SCAN, with Bader's analysis of the density", "program": "our DFT code", "known_error": "In our tests on over 100 crystals, our DFT code's and VASP's mean charges of an element differed by 0.01 e in the median, and by about 0.3 e at most, in perchlorates, where our DFT code's match a calculation with all the electrons."}, "notes": ["Sites are numbered by element in the order of the structure's list, and are given only where an element's atoms differ by 0.05 e or more.", "A Bader charge is not an oxidation state: in a salt it's usually smaller, and in an alloy it also counts how the atoms share the space.", "Our own script averages the atoms' charges, and gives any maximum of the density on a bond between two like atoms of a non-metal or metalloid to those atoms.", "Electrons between the atoms, as in an electride, count as an atom's unless the density has a maximum there.", "The values leave out spin–orbit coupling."], "values": {"mean_charges_e": {"Y": 1.56, "Ga": -1.93, "Sn": -1.97}, "charges_of_unlike_sites_e": {"Y1": 1.5, "Y2": 1.58}, "mean_basin_volumes_Å3": {"Y": 18.1, "Ga": 33.4, "Sn": 42.5}}, "structure": {"cell": {"a": 15.46, "b": 7.97, "c": 7.856}, "sites": [["Y", "4a", 0, 0, 0], ["Y", "16g", 0.1331, 0.1756, 0.327], ["Ga", "8f", 0, 0.1192, 0.6201], ["Sn", "8d", 0.209, 0, 0]], "relaxed_in": "r²SCAN", "starting_structure": "a calculated one from the Alexandria database"}, "ground_state": {"method": "r²SCAN", "program": "our DFT code", "energy_above_hull_meV_per_atom": 55, "magnetic_order": "none"}, "run_times": {"this_property": ["Our DFT code, r²SCAN single point with Bader charges (18 atoms, 200 k-points): 31 s on 16 vCPUs (Intel Xeon)."]}}